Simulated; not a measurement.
{"formula": "Ba2BiFeS5", "space_group": "Pnma", "property": "a calculation that gave no result", "of": "relaxed structure and ground state", "method": {"name": "BEEF-vdW", "program": "VASP 6.6.1", "in_general": "The crystal is relaxed with density functional theory in VASP, a plane-wave PAW code, using BEEF-vdW, a nonlocal van der Waals functional that was trained on molecules, solids and surfaces, with spin. DFT starts from a learned potential's guess (PET-MAD or PET-OMat) where that lies near the starting structure, and from the starting structure too where the guess goes far. A few collinear magnetic orders are tried wherever a moment survives, and the relaxation keeps the starting symmetry unless such an order lowers it. All this is at 0 K, for perfectly ordered crystals, without zero-point energy, spin–orbit coupling or a Hubbard U. VASP gives the energies, forces and stresses, and our own optimiser moves the atoms and the cell, with the stress corrected for the finite cutoff."}, "notes": ["Its times may leave out other runs that it had begun."], "structure": {"relaxed_in": null, "starting_structure": "a measured one from the Crystallography Open Database", "before_relaxation": {"space_group": "Pnma", "cell": {"a": 12.121, "b": 8.913, "c": 8.837}, "sites": [["Ba", "8d", 0.1774, 0.0089, 0.1166], ["Bi", "4c", 0.4827, 0.25, 0.9673], ["Fe", "4c", 0.4052, 0.25, 0.3279], ["S", "4c", 0.0054, 0.25, 0.963], ["S", "4c", 0.2249, 0.25, 0.3835], ["S", "4c", 0.2854, 0.25, 0.8737], ["S", "8d", 0.0552, 0.5457, 0.6815]]}}, "notes_on_the_results": {"notes": ["VASP was stopped at our time limit for one cycle."]}, "run_times": {"this_calculation": ["The learned potential PET-OMat, first guess at the structure, which DFT may not use (36 atoms): 11 s on 4 vCPUs (AMD EPYC).", "VASP, BEEF-vdW single point, 17 runs: from 3.3 min (36 atoms, 8 k-points, light settings) to 2.2 h (72 atoms, 12 k-points, spin-polarised) on 32 vCPUs, summing to 7.0 h.", "The learned potential PET-OMat, finite-difference Hessian to precondition DFT's relaxation (36 atoms): 11 s on 4 vCPUs (AMD EPYC).", "VASP, BEEF-vdW relaxation (36 atoms, 18 k-points, spin-polarised, 3 steps): 43 min on 32 vCPUs (Intel Xeon).", "VASP, BEEF-vdW single point with band energies, unfinished, 2 runs (72 atoms, 12 k-points, spin-polarised): 6.9 to 7.3 h each on 32 vCPUs (AMD EPYC).", "VASP, check of an input that wasn't run, unfinished: 3 s on 32 vCPUs (AMD EPYC).", "Together these used 703 vCPU-hours."]}}